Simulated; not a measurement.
{"formula": "Ti2Mn2RhIrGe2", "space_group": "P-4m2", "property": "band gap under pressure", "method": {"name": "r²SCAN, from cells of slightly less and more volume with the shape and atoms relaxed, at 0 K", "program": "dft", "known_error": "In our tests of r²SCAN on nine mostly stiff crystals without moments, the gap's dE/d ln V was on average 1.0 eV from the measured one and its dE/dP 7 meV per GPa, though a soft crystal's error per GPa can be many times that."}, "notes": ["The slopes leave out spin–orbit coupling, which can change them.", "The remaining notes are on the crystal's structure and ground state.", "In an intermetallic compound, boride, carbide or silicide of a transition metal, the gap in r²SCAN can be too wide as well as too narrow."], "caution": "Some of these results are doubtful; see the notes after them.", "values": {"gap_slope_with_pressure_meV_per_GPa": 4.1, "gap_slope_with_log_volume_eV": -0.95, "least_direct_gap_slope_with_log_volume_eV": -0.89, "hydrostatic_bulk_modulus_GPa": 231}, "structure": {"cell": {"a": 4.211, "c": 5.956}, "sites": [["Ti", "2g", 0, 0.5, 0.2499], ["Mn", "1a", 0, 0, 0], ["Mn", "1c", 0.5, 0.5, 0.5], ["Rh", "1b", 0.5, 0.5, 0], ["Ir", "1d", 0, 0, 0.5], ["Ge", "2g", 0, 0.5, 0.7527]], "relaxed_in": "r²SCAN", "starting_structure": "a calculated one from the Open Quantum Materials Database"}, "ground_state": {"method": "r²SCAN", "program": "dft", "energy_above_hull_meV_per_atom": 152, "band_gap_eV": 0.39, "band_gap_with_spin_orbit_eV": 0.4, "magnetic_order": "none"}, "notes_on_the_results": {"notes": ["With 1% less and more volume (steps of 0.01 in ln V), and the shape and atoms relaxed, the pressure changes by +2.36 and −2.25 GPa, which is a bulk modulus of 231 GPa. Each 1% of volume changes a by 0.33% and c by 0.34%.", "The r²SCAN gap changes by +10 meV when squeezed and by −10 meV when stretched, so dE/d ln V is −0.95 eV and dE/dP is 4.1 meV per GPa.", "The least direct gap changes by +9 meV when squeezed and by −9 meV when stretched, so its dE/d ln V is −0.89 eV and its dE/dP is 3.8 meV per GPa.", "A slope of under 1 eV in the volume is within the method's error, so even its sign is unsure."]}, "run_times": {"this_property": ["r²SCAN relaxation in a fixed cell, 5 runs (8 atoms, 392 k-points): from 11 s (1 step) to 17 s (3 steps) on 4 vCPUs (AMD EPYC), summing to 67 s.", "r²SCAN single point with band energies, 3 runs (8 atoms, 216 k-points, bands at 64 k-points): 10 s each on 4 vCPUs (AMD EPYC), summing to 30 s.", "Together these used 6.5 vCPU-minutes."]}}